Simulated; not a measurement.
{"formula": "KBr", "space_group": "Pm-3m", "property": "band gap", "method": {"name": "HSE06, without phonons or spin–orbit coupling, but for the values that name the coupling", "program": "dft", "known_error": "In our tests on ten ionic halides to which it gave 4 to 6 eV, HSE06 was 1.1 to 2.6 eV narrower than the measured band gap."}, "notes": ["The remaining notes are on the crystal's structure and ground state.", "A real form can lie above another if it is made at high pressure or temperature. DFT can also misrank two forms, as r²SCAN puts rutile above anatase, and hcp Co above bcc."], "values": {"band_gap_eV": 5.32, "gap_type": "indirect", "valence_top_at": "M", "conduction_bottom_at": "Γ", "least_direct_gap_eV": 5.63, "least_direct_gap_at": "Γ", "band_gap_with_spin_orbit_eV": 5.3}, "measured": ["Measured on KBr (rock salt, Fm-3m): band gap 7.4 eV (mostly low-temperature values).", "Measured on KBr (rock-salt, Fm-3m): band gap 7.5 eV (approximate).", "Measured on KBr (Fm-3m): band gap 7.4 eV.", "Measured on KBr (phase not stated): band gap 7.4 eV (single crystal, direct).", "Measured on KBr (Fm-3m): band gap 7.5 eV."], "structure": {"cell": {"a": 3.931}, "sites": [["K", "1a", 0, 0, 0], ["Br", "1b", 0.5, 0.5, 0.5]], "relaxed_in": "r²SCAN+rVV10", "starting_structure": "a calculated one from the Materials Project"}, "ground_state": {"method": "r²SCAN+rVV10", "program": "dft", "energy_above_hull_meV_per_atom": 33, "band_gap_eV": 4.81, "magnetic_order": "none"}, "notes_on_the_results": {"notes": ["The gap with spin–orbit coupling is HSE06's, less the 0.02 eV that the coupling takes from the gap in r²SCAN on this structure.", "The remaining notes are on the crystal's structure and ground state.", "The crystal lies 33 meV per atom above another structure of this formula, a measured one (COD 9008650) in space group Fm-3m."]}, "run_times": {"this_property": ["HSE06 single point with band energies (2 atoms, 5×5×5 k-mesh, bands at 2 k-points): 6 s on 16 vCPUs (AMD EPYC).", "r²SCAN single point, 2 runs (2 atoms): 4 s (128 k-points) and 4 s (686 k-points) on 4 vCPUs (AMD EPYC).", "r²SCAN single point with band energies, 2 runs (2 atoms, 128 k-points): 4 s (bands at 45 k-points) and 4 s (bands at 6 k-points) on 4 vCPUs (AMD EPYC).", "r²SCAN+SOC single point with band energies (2 atoms, 128 k-points, with a search for the band edges over many further k-points): 6 s on 4 vCPUs (AMD EPYC).", "Together these used 3.1 vCPU-minutes.", "Of these, the runs added for a study of the band edges with spin–orbit coupling (methods run: r²SCAN, r²SCAN+SOC) used 88 vCPU-seconds.", "A calculation may also rest on runs that weren't added for it."]}}